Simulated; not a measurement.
{"formula": "Y3SBr7", "space_group": "P3m1", "property": "electric field gradients and quadrupole couplings", "method": {"name": "r²SCAN+rVV10", "program": "dft", "known_error": "In our tests on 74 crystals, 83 quadrupole couplings of various elements lay typically 10% from the measured ones, and within 25% four times in five, though small ones can be far off."}, "notes": ["The gradients are for atoms at rest. Vzz is the tensor's principal value of largest size. A coupling is the size of eQVzz/h, for the isotope's tabulated quadrupole moment Q (Stone, IAEA, INDC(NDS)-0833, 2021). A site's number counts its element's sites in the structure's order.", "The remaining notes are on the crystal's structure and ground state.", "The gap of a halide in r²SCAN+rVV10 is typically 25 to 35% too narrow, by our tests."], "caution": "Some of these results are doubtful; see the notes after them.", "structure": {"cell": {"a": 8.108, "c": 6.252}, "sites": [["Y", "3d", 0.1597, 0.8403, 0], ["S", "1a", 0, 0, 0.2177], ["Br", "1b", "1/3", "2/3", 0.7376], ["Br", "3d", 0.4968, 0.5032, 0.2393], ["Br", "3d", 0.8355, 0.1645, 0.7381]], "relaxed_in": "r²SCAN+rVV10", "starting_structure": "a calculated one, made by putting other elements into a structure from the Materials Project or the Crystallography Open Database and relaxing it with the learned potential PET-OMat"}, "values": {"sites": {"Y": {"Vzz_1e21_V_per_m2": -2.02, "asymmetry": 0.97}, "S": {"Vzz_1e21_V_per_m2": 0.13, "asymmetry": 0.0, "isotope": "33S", "quadrupole_coupling_size_MHz": 0.218, "highest_NQR_line_MHz": 0.109}, "Br1": {"Vzz_1e21_V_per_m2": -3.02, "asymmetry": 0.0, "Vzz_axis": "along c", "isotope": "79Br", "quadrupole_coupling_size_MHz": 22.6, "highest_NQR_line_MHz": 11.3}, "Br2": {"Vzz_1e21_V_per_m2": -11.6, "asymmetry": 0.23, "Vzz_axis": "at 90° to its shortest bond (to Y)", "isotope": "79Br", "quadrupole_coupling_size_MHz": 86.9, "highest_NQR_line_MHz": 43.8}, "Br3": {"Vzz_1e21_V_per_m2": -11.8, "asymmetry": 0.26, "Vzz_axis": "at 89° to its shortest bond (to Y)", "isotope": "79Br", "quadrupole_coupling_size_MHz": 88.3, "highest_NQR_line_MHz": 44.6}}}, "ground_state": {"method": "r²SCAN+rVV10", "program": "dft", "energy_above_hull_meV_per_atom": 28, "magnetic_order": "none"}, "notes_on_the_results": {"notes": ["By Löwdin's projections, Br1's p orbital along the axis of Vzz holds 1.81 electrons, and the two across it 1.79 each on average; Br2's p orbital along the axis of Vzz holds 1.87 electrons, and the two across it 1.77 each on average; Br3's p orbital along the axis of Vzz holds 1.86 electrons, and the two across it 1.77 each on average. These counts move charge from anions to cations, so they compare only between sites with like neighbours, and to about 0.03 electron. In our tests an imbalance of under 0.2 electron followed the gradient poorly.", "Where the asymmetry is near 1, Vzz's sign and axis say little."]}, "run_times": {"this_property": ["r²SCAN+rVV10 single point with electric field gradients (11 atoms, 150 k-points): 48 s on 4 vCPUs (Intel Xeon).", "r²SCAN+rVV10 single point (11 atoms, 150 k-points): 28 s on 4 vCPUs (Intel Xeon).", "Together these used 5.1 vCPU-minutes."]}}